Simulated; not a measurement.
{"material": "amorphous SiO₂/largely crystalline HfO₂ with an oxide layer of 75% Tb and 25% Pr", "family": "dipole layers between amorphous silica and largely crystalline hafnia", "design": {"dopant": "Pr", "codopant": "Tb", "share": 75}, "added_cations_1e14_per_cm2": {"Pr": 1.81, "Tb": 5.44}, "method": "Learned potentials made this structure. NEP89 quenched the two films, and PET-MAD relaxed them, and then, with every mass set to 25 u, melted the middle of the stack at 5000 K, held it at 3200 K for 4.5 ps, cooled it to 1400 K in 9 ps and then to 100 K, and relaxed it. r²SCAN in our DFT code at 500 eV (PAW, Γ point, dipole correction) then relaxed it for up to 12 steps, towards 0.12 eV/Å. Atoms tagged 0 stayed where the potentials put them, and those tagged 2 moved as one body. The undoped stacks' and crystalline oxides' values were calculated beforehand in our DFT code, with the same PAW files. A threshold shift is the vacuum step of a blank, which is the same stack with a layer of HfO₂, less this stack's. The learned potential is poor for open 4f shells, so it melted La in place of Pr, and only the DFT relaxation tells the two apart. There Pr is trivalent, with its 4f electrons held in the core, so their levels are left out of the gap. The learned potential is poor for open 4f shells, so it melted Y in place of Tb, and only the DFT relaxation tells the two apart. There Tb is trivalent, with its 4f electrons held in the core, so their levels are left out of the gap.", "check_against_measurements": "This method missed its check: for six elements, differences between mean shifts were 0.32 V off, where 0.25 was allowed and predicting no change gives 0.44. That supports a large change's direction, and not its size. The other quantities are unchecked. No measured shift was compared for Pr. No measured shift was compared for Tb.", "limits": "There is no silicon channel, gate metal or fixed charge, and the layer was put at the interface by hand. The potentials have no explicit long-range electrostatics. PET-MAD's energies favour large dipoles more than r²SCAN's do, so it probably exaggerates differences between layers. The slab's free faces can set its gap. The melt's height is fixed by an assumed volume for each oxide, which the added thickness mostly repeats.", "note": "This is one small glass. Its step scatters from glass to glass by 0.6 to 1.2 V, depending on the layer, so only the mean of many is a prediction. A state's shares are as our DFT code divides it among the atoms, and another division would give other shares.", "caution": "Some of these results are doubtful; see the notes after them.", "zero_of_the_shifts": "The blank only adds HfO₂ to HfO₂, which should shift nothing, yet its vacuum step lies 0.26 ± 0.05 V from that of the stack with no layer, for an unknown cause. So the zero of these shifts is unsure by about that much, and those from the blank were mostly more negative than the measured ones.", "threshold_shift_of_all_cells_V": {"mean": -0.464, "standard_error": 0.074, "cells": 128, "mean_from_the_stack_with_no_layer": -0.199}, "r2SCAN": {"vacuum_step_hafnia_less_silica_eV": -1.795, "slab_gap_eV": 4.124, "highest_filled_state_shares": {"O": 0.95, "Si": 0.03, "Hf": 0.0, "Pr": 0.0, "Tb": 0.02}, "lowest_empty_state_shares": {"O": 0.4, "Si": 0.0, "Hf": 0.58, "Pr": 0.01, "Tb": 0.0}, "threshold_shift_V": 0.768, "largest_force_left_eV_per_angstrom": 0.215, "dopants": {"Pr": {"effective_coordination_number": 5.33, "oxygen_bond_angstrom": 2.414, "share_of_its_oxygens_on_Si": 0.42, "share_of_its_oxygens_on_Hf": 0.5}, "Tb": {"effective_coordination_number": 5.52, "oxygen_bond_angstrom": 2.281, "share_of_its_oxygens_on_Si": 0.58, "share_of_its_oxygens_on_Hf": 0.42}}, "Si_O_Si_bridges": 41, "oxygens_on_one_Si": 14, "O_O_bonds": 0}, "structure_from_the_learned_potentials": {"cell_angstrom": [10.5, 10.5, 29.0], "elements": "O Si O Si O O O O O O Si O Si O O O O Si O Si O O O Si O O Si O O O O Si Si Si O O Si O Si O O O O O O O Si Si Si O Si O Si Si O Si O O O O Si O Si Si O O O O O O Si O O Hf O O O O O O O Hf O O Hf O O Hf Hf Hf Hf O O O O O Hf O O O O O Hf O Hf Hf Hf O Hf O Hf Hf O O O Hf O Hf Hf O O O O Hf O O O O O O Hf O O Hf O O Hf O O Hf Hf O O O Pr O Tb O O O O O O Tb O Tb Tb O Pr Tb Tb O O O", "tags": "10001100010110110101101110011001111100011100111000100111100001000000010011211212221112221112221121211221212112211211211221221222211222112112221111111111111111111111", "positions_angstrom": [[1.599, 3.597, 9.861], [8.499, 0.38, 6.357], [6.005, 5.307, 7.949], [9.253, 5.872, 6.892], [6.644, 10.253, 13.092], [6.885, 3.47, 9.855], [2.183, 1.842, 8.138], [8.112, 10.235, 7.8], [0.698, 2.908, 6.218], [4.369, 7.745, 11.98], [9.8, 2.844, 7.065], [7.903, 6.737, 10.566], [1.057, 2.108, 9.277], [5.594, 0.103, 7.331], [3.058, 3.57, 12.085], [9.946, 0.137, 13.465], [1.512, 9.627, 7.806], [7.041, 2.051, 10.662], [10.091, 1.973, 8.401], [8.272, 7.838, 9.369], [4.325, 4.045, 9.707], [7.318, 10.379, 5.345], [6.376, 0.892, 9.708], [2.929, 4.23, 10.544], [7.37, 1.93, 14.45], [7.854, 5.862, 6.06], [1.434, 7.113, 6.043], [1.563, 9.302, 14.315], [2.83, 8.282, 9.768], [1.994, 0.681, 5.777], [9.397, 4.352, 7.431], [1.768, 7.704, 13.78], [0.889, 0.31, 14.149], [2.181, 3.03, 13.39], [9.324, 4.709, 15.001], [6.105, 2.199, 12.022], [5.011, 2.874, 6.142], [5.503, 6.865, 5.842], [4.252, 7.87, 5.85], [6.853, 8.74, 9.078], [1.759, 7.878, 12.146], [0.996, 1.064, 10.456], [9.069, 6.907, 8.156], [4.816, 9.271, 5.134], [9.375, 8.846, 9.933], [8.744, 7.875, 12.867], [8.268, 6.504, 12.141], [2.5, 8.381, 8.198], [2.096, 2.129, 6.533], [8.59, 2.023, 6.335], [3.011, 7.464, 11.153], [5.71, 4.23, 5.561], [5.738, 3.947, 8.826], [10.321, 5.163, 13.773], [7.04, 5.822, 13.017], [6.294, 1.32, 13.365], [9.537, 5.467, 12.389], [1.685, 7.072, 7.662], [0.053, 6.23, 5.924], [9.991, 10.393, 6.051], [1.025, 9.971, 6.276], [2.881, 5.832, 10.895], [6.66, 10.376, 8.513], [6.28, 5.552, 6.348], [3.852, 8.416, 7.317], [5.303, 1.534, 5.26], [3.381, 3.003, 6.108], [5.571, 2.79, 7.687], [1.128, 8.597, 5.448], [2.599, 2.916, 17.86], [5.718, 0.02, 5.708], [2.946, 6.941, 5.357], [1.19, 2.717, 19.994], [8.551, 9.259, 17.811], [6.456, 9.314, 22.046], [4.917, 2.345, 16.842], [3.07, 8.314, 18.518], [6.453, 4.067, 22.047], [8.114, 2.711, 19.781], [8.206, 3.741, 23.858], [8.206, 8.992, 23.859], [4.704, 5.181, 22.341], [8.218, 7.947, 19.476], [1.209, 0.217, 20.236], [9.911, 1.479, 19.716], [9.954, 9.315, 22.043], [1.212, 1.299, 23.806], [8.204, 10.43, 22.333], [1.139, 4.142, 18.555], [3.013, 1.716, 19.655], [8.356, 4.13, 18.409], [9.958, 1.34, 21.852], [4.706, 1.299, 23.805], [2.952, 4.068, 22.048], [4.824, 2.674, 19.614], [10.319, 8.172, 18.066], [4.706, 10.429, 22.334], [5.755, 8.02, 18.51], [1.203, 3.739, 23.866], [0.79, 1.052, 15.597], [10.097, 0.132, 18.235], [6.455, 6.591, 21.856], [2.954, 7.845, 23.438], [8.253, 5.42, 20.195], [2.954, 2.592, 23.433], [6.332, 1.201, 16.19], [9.955, 2.594, 23.434], [9.967, 5.403, 18.236], [1.285, 9.399, 18.729], [1.2, 8.992, 23.86], [1.205, 5.18, 22.34], [9.948, 6.856, 19.686], [4.681, 0.118, 20.108], [2.957, 1.345, 21.846], [8.245, 0.238, 20.218], [2.829, 6.691, 19.727], [4.7, 3.739, 23.862], [6.585, 6.657, 19.656], [4.664, 9.603, 18.215], [9.958, 4.064, 22.047], [8.198, 1.302, 23.803], [1.186, 5.411, 20.217], [1.211, 6.552, 23.81], [1.203, 10.431, 22.333], [1.172, 7.952, 20.154], [2.959, 6.595, 21.853], [2.953, 9.319, 22.051], [9.954, 6.591, 21.856], [8.206, 6.551, 23.811], [10.051, 2.879, 17.927], [6.458, 1.445, 19.796], [6.453, 1.342, 21.847], [4.706, 8.989, 23.859], [6.456, 7.843, 23.438], [4.754, 10.105, 16.262], [8.318, 8.026, 16.298], [9.955, 7.847, 23.435], [4.697, 5.801, 20.055], [6.865, 5.468, 17.975], [6.453, 2.594, 23.431], [8.207, 5.181, 22.338], [4.705, 6.548, 23.815], [6.279, 7.915, 14.563], [6.506, 0.26, 18.136], [4.632, 4.491, 17.453], [8.497, 1.611, 11.067], [9.301, 2.251, 15.739], [2.584, 5.558, 18.1], [5.476, 5.231, 15.432], [0.761, 3.834, 13.476], [1.919, 1.365, 13.356], [8.246, 0.196, 16.201], [3.236, 7.344, 14.346], [4.755, 9.099, 13.928], [2.821, 0.332, 18.124], [9.824, 10.47, 11.143], [8.179, 9.236, 14.35], [4.981, 1.144, 14.339], [4.744, 5.601, 13.365], [3.087, 1.549, 16.054], [7.411, 6.169, 15.382], [3.016, 3.347, 14.725], [0.706, 6.522, 14.185], [7.555, 2.865, 16.991]]}, "structure_after_r2SCAN": {"cell_angstrom": [10.5, 10.5, 29.0], "elements": "O Si O Si O O O O O O Si O Si O O O O Si O Si O O O Si O O Si O O O O Si Si Si O O Si O Si O O O O O O O Si Si Si O Si O Si Si O Si O O O O Si O Si Si O O O O O O Si O O Hf O O O O O O O Hf O O Hf O O Hf Hf Hf Hf O O O O O Hf O O O O O Hf O Hf Hf Hf O Hf O Hf Hf O O O Hf O Hf Hf O O O O Hf O O O O O O Hf O O Hf O O Hf O O Hf Hf O O O Pr O Tb O O O O O O Tb O Tb Tb O Pr Tb Tb O O O", "tags": "10001100010110110101101110011001111100011100111000100111100001000000010011211212221112221112221121211221212112211211211221221222211222112112221111111111111111111111", "positions_angstrom": [[1.524, 3.737, 9.635], [8.499, 0.38, 6.357], [6.005, 5.307, 7.949], [9.253, 5.872, 6.892], [6.351, 10.371, 13.047], [6.944, 3.528, 9.791], [2.183, 1.842, 8.138], [8.112, 10.235, 7.8], [0.698, 2.908, 6.218], [4.357, 7.579, 11.86], [9.8, 2.844, 7.065], [7.865, 6.746, 10.543], [1.058, 2.199, 9.227], [5.594, 0.103, 7.331], [2.913, 3.51, 11.859], [10.054, -0.015, 13.239], [1.512, 9.627, 7.806], [7.038, 2.114, 10.593], [10.091, 1.973, 8.401], [8.266, 7.837, 9.365], [4.32, 4.045, 9.669], [7.318, 10.379, 5.345], [6.401, 0.924, 9.674], [2.865, 4.249, 10.37], [7.6, 1.973, 14.051], [7.854, 5.862, 6.06], [1.434, 7.113, 6.043], [1.59, 9.132, 14.23], [2.831, 8.334, 9.755], [1.994, 0.681, 5.777], [9.397, 4.352, 7.431], [1.74, 7.536, 13.652], [0.972, 0.152, 13.991], [2.098, 2.915, 13.158], [9.282, 4.651, 14.789], [5.997, 2.298, 11.849], [5.011, 2.874, 6.142], [5.503, 6.865, 5.842], [4.252, 7.87, 5.85], [6.853, 8.758, 9.09], [1.739, 7.832, 12.043], [1.082, 1.249, 10.479], [9.069, 6.907, 8.156], [4.816, 9.271, 5.134], [9.362, 8.822, 9.989], [8.585, 7.378, 13.152], [8.155, 6.252, 12.055], [2.5, 8.381, 8.198], [2.096, 2.129, 6.533], [8.59, 2.023, 6.335], [2.983, 7.407, 11.062], [5.71, 4.23, 5.561], [5.738, 3.947, 8.826], [10.254, 5.005, 13.53], [6.885, 5.509, 12.765], [6.284, 1.497, 13.211], [9.472, 5.239, 12.133], [1.685, 7.072, 7.662], [0.053, 6.23, 5.924], [9.991, 10.393, 6.051], [1.025, 9.971, 6.276], [2.778, 5.819, 10.737], [6.66, 10.376, 8.513], [6.28, 5.552, 6.348], [3.852, 8.416, 7.317], [5.303, 1.534, 5.26], [3.381, 3.003, 6.108], [5.571, 2.79, 7.687], [1.128, 8.597, 5.448], [2.688, 3.06, 17.444], [5.718, 0.02, 5.708], [2.946, 6.941, 5.357], [1.241, 2.91, 19.548], [8.517, 9.452, 17.472], [6.511, 9.504, 21.562], [5.051, 2.13, 17.047], [3.096, 8.467, 18.021], [6.508, 4.257, 21.564], [8.114, 2.876, 19.281], [8.261, 3.931, 23.374], [8.26, 9.182, 23.375], [4.758, 5.372, 21.857], [8.254, 8.104, 19.108], [1.261, 0.398, 19.764], [9.946, 1.658, 19.252], [10.009, 9.505, 21.559], [1.267, 1.489, 23.322], [8.259, 10.62, 21.849], [1.211, 4.307, 18.102], [3.064, 1.875, 19.221], [8.452, 4.308, 17.954], [10.012, 1.531, 21.368], [4.761, 1.489, 23.321], [3.007, 4.258, 21.564], [4.821, 2.916, 19.447], [10.325, 8.335, 17.617], [4.761, 10.619, 21.85], [5.721, 8.158, 18.149], [1.258, 3.929, 23.382], [0.889, 0.97, 15.384], [10.105, 0.298, 17.824], [6.51, 6.781, 21.372], [3.009, 8.035, 22.954], [8.341, 5.568, 19.72], [3.009, 2.782, 22.949], [6.531, 1.425, 15.922], [10.01, 2.785, 22.95], [10.053, 5.57, 17.762], [1.309, 9.567, 18.253], [1.255, 9.182, 23.376], [1.26, 5.37, 21.857], [10.014, 7.031, 19.209], [4.727, 0.309, 19.62], [3.012, 1.535, 21.362], [8.272, 0.428, 19.756], [2.899, 6.871, 19.236], [4.755, 3.929, 23.378], [6.645, 6.819, 19.206], [4.684, 9.76, 17.726], [10.013, 4.254, 21.563], [8.252, 1.492, 23.319], [1.248, 5.603, 19.734], [1.266, 6.742, 23.326], [1.258, 10.621, 21.849], [1.231, 8.129, 19.676], [3.014, 6.785, 21.37], [3.008, 9.51, 21.567], [10.009, 6.781, 21.372], [8.261, 6.741, 23.328], [10.117, 3.028, 17.487], [6.434, 1.616, 19.299], [6.508, 1.532, 21.363], [4.761, 9.179, 23.375], [6.51, 8.033, 22.954], [4.682, 10.162, 15.766], [8.158, 8.156, 16.037], [10.01, 8.037, 22.951], [4.752, 5.925, 19.584], [6.926, 5.6, 17.547], [6.508, 2.784, 22.947], [8.262, 5.371, 21.854], [4.76, 6.738, 23.332], [6.182, 7.857, 14.292], [6.649, 0.223, 17.73], [4.715, 4.494, 17.312], [8.465, 1.682, 11.084], [9.475, 2.328, 15.282], [2.695, 5.679, 17.658], [5.448, 5.119, 15.246], [0.573, 3.533, 13.333], [2.045, 1.223, 13.21], [8.305, 0.298, 15.816], [3.189, 7.12, 14.2], [4.604, 8.947, 13.719], [2.849, 0.457, 17.705], [9.878, 10.61, 10.964], [8.045, 9.234, 14.085], [5.139, 1.791, 14.337], [4.608, 5.346, 13.221], [3.251, 1.623, 15.729], [7.374, 6.186, 15.073], [2.944, 3.444, 14.412], [0.723, 6.286, 13.925], [7.616, 3.01, 16.557]]}, "notes_on_the_results": {"known_limit": "Where our DFT code holds a lanthanide's 4f shell in the core, it uses pslibrary's PAW files with an added f projector. That projector was set by agreement with VASP, so a repeat in VASP isn't wholly independent. "}, "run_times": ["melt and quench of 2 cells with the learned potential PET-MAD, 64 runs (164 atoms): 2,642 to 5,636 s each on 4 vCPUs (AMD EPYC, Intel Xeon).", "r²SCAN relaxation in our DFT code, 128 runs (164 atoms): 145 to 1,518 s each on 16 vCPUs (AMD EPYC, Intel Xeon).", "HSE06 single point in our DFT code, 4 runs (164 atoms): 459 to 726 s each on 16 vCPUs (AMD EPYC)."]}